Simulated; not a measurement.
{"formula": "ScZr2NbZn8", "space_group": "R3m", "property": "magnetic moments under pressure", "method": {"name": "r²SCAN, from cells of slightly less and more volume with the shape and atoms relaxed, at 0 K", "program": "dft", "known_error": "In our tests of r²SCAN on three strongly magnetic metals, the net moment's fall with pressure was within 12% of the measured one in two of them, but three times too small in YFe₂, and in 29 crystals whose d ln m/d ln V was 1 or more, another meta-GGA found no magnetic order in half, and typically differed by a factor of two in the rest."}, "notes": ["The remaining notes are on the crystal's structure and ground state.", "r²SCAN can give a metal moments that are too large, or that the real one lacks, and can choose the wrong order."], "caution": "The crystal's structure or ground state is in some doubt; see the notes after the results.", "values": {"log_moment_slope_with_log_volume": 0.64, "hydrostatic_bulk_modulus_GPa": 115}, "structure": {"cell": {"a": 5.139, "c": 25.337}, "sites": [["Sc", "3a", 0, 0, 0], ["Zr", "3a", 0, 0, 0.1275], ["Zr", "3a", 0, 0, 0.6216], ["Nb", "3a", 0, 0, 0.4977], ["Zn", "3a", 0, 0, 0.3119], ["Zn", "3a", 0, 0, 0.8123], ["Zn", "9b", 0.166, 0.834, 0.3959], ["Zn", "9b", 0.1667, 0.8333, 0.8948]], "relaxed_in": "r²SCAN", "starting_structure": "a calculated one, made by putting other elements into a structure from the Materials Project or the Crystallography Open Database and relaxing it with the learned potential PET-OMat"}, "ground_state": {"method": "r²SCAN", "program": "dft", "energy_above_hull_meV_per_atom": 30, "magnetic_order": "antiferromagnetic", "kind_of_order_is_decided_in_this_method": false}, "notes_on_the_results": {"notes": ["With 2% less and more volume (steps of 0.02 in ln V), and the shape and atoms relaxed, in the same magnetic order, the pressure changes by +2.40 and −2.20 GPa, which is a bulk modulus of 115 GPa. Each 1% of volume changes a by 0.33% and c by 0.34%.", "The integral of the spin density's size, which is 0.30 μB per atom, changes by −1.29% when squeezed and by +1.26% when stretched, so d ln m/d ln V is 0.64.", "The remaining notes are on the crystal's structure and ground state.", "The magnetic order is undecided, since the lowest states are too close to rank with confidence."]}, "run_times": {"this_property": ["r²SCAN relaxation in a fixed cell, 5 runs (24 atoms, 256 k-points, spin-polarised): from 1.8 min (2 steps) to 3.1 min (3 steps) on 16 vCPUs (Intel Xeon), summing to 12 min."]}}